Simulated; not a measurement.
{"formula": "La3Pt5Si", "space_group": "Imma", "property": "relaxed structure and formation energy", "method": {"name": "r²SCAN", "program": "our DFT code", "known_error": "On alloys and other crystals with few anions or none in our tests, it missed measured formation enthalpies by 0.05 eV per atom and volumes by 1.5% on average. Its competing phases and elements may have used any of our builds. Put on one zero, their energies agreed within 0.13 meV per atom in nine of ten, but about one magnetic run in fifty ended in another state."}, "notes": ["A learned potential took the relaxation's first steps, and DFT finished it. No distortion of lower symmetry was looked for, except any that an order of spins or orbitals brings, so the crystal may be unstable against one.", "The values with spin–orbit coupling rest on a further run, with no atom moved. All the others leave it out. In our tests on six compounds, our DFT code and VASP differed by 0.01 eV per atom on average in the coupling's effect on the formation energy.", "The hull is built from a list of measured and predicted phases of these elements, in the same method. Most of those were relaxed by a learned potential and then loosely by DFT, which in a few left the potential's cell as it was.", "In our tests the cohesive energies of 22 transition metals missed by 0.4 eV per atom on average, and a compound carries its elements' errors in proportion.", "The states at the Fermi level are averaged over about 0.1 eV.", "A label such as La1 counts that element's sites, in the structure's order.", "The formation energy is relative to double hcp La, fcc Pt and diamond Si.", "Our list of phases has no other structure of this formula, so none was compared."], "structure": {"cell": {"a": 7.499, "b": 13.181, "c": 7.62}, "sites": [["La", "4e", 0, 0.25, 0.631], ["La", "8h", 0, 0.0487, 0.2746], ["Pt", "4c", 0.25, 0.25, 0.25], ["Pt", "16j", 0.1981, 0.1095, 0.936], ["Si", "4e", 0, 0.25, 0.0395]], "relaxed_in": "r²SCAN", "before_relaxation": {"source": "a guess, made by putting other elements into another crystal's structure, and relaxing or resizing it with learned potentials", "space_group": "Imma", "cell": {"a": 7.445, "b": 13.218, "c": 7.635}, "sites": [["La", "4e", 0, 0.25, 0.631], ["La", "8h", 0, 0.0475, 0.2765], ["Pt", "4c", 0.25, 0.25, 0.25], ["Pt", "16j", 0.2003, 0.1095, 0.9394], ["Si", "4e", 0, 0.25, 0.0389]]}}, "values": {"formation_energy_eV_per_atom": -1.204, "energy_above_hull_meV_per_atom": 16, "cohesive_energy_eV_per_atom": 6.19, "band_gap_eV": 0.0, "states_at_fermi_level_per_eV_per_atom": 0.48, "unenhanced_sommerfeld_coefficient_mJ_per_K2_per_mol_of_atoms": 1.12, "density_g_per_cm3": 12.52, "volume_Å3_per_atom": 20.92, "magnetic_order": "none", "formation_energy_with_spin_orbit_eV_per_atom": -1.164, "band_gap_with_spin_orbit_eV": 0.0, "states_at_fermi_level_with_spin_orbit_per_eV_per_atom": 0.49, "dimensions_of_bonding": 3, "is_polar": false, "nearest_neighbours_Å": {"Pt–Si": 2.47, "La–Pt": 2.97}, "neighbours": {"La1": "10 Pt (4 at 2.97, 4 at 3.32 and 2 at 3.46 Å), 1 Si at 3.11 Å and 4 La (2 at 3.80 and 2 at 4.00 Å) [2 more Si at 3.97 Å]", "La2": "10 Pt at 3.02 to 3.31 Å, 1 Si at 3.20 Å and 5 La at 3.67 to 4.00 Å", "Pt1": "2 Si at 2.47 Å (180° apart), 4 Pt at 3.05 Å and 6 La (4 at 3.25 and 2 at 3.46 Å)", "Pt2": "1 Si at 2.50 Å, 4 Pt (1 at 2.94, 1 at 2.97 and 2 at 3.05 Å) and 6 La at 2.97 to 3.32 Å", "Si": "6 Pt (2 at 2.47 and 4 at 2.50 Å) and 3 La (1 at 3.11 and 2 at 3.20 Å)"}, "lowest_mixture_of_other_formulas": [{"formula": "La3Pt4", "space_group": "R-3", "share_of_atoms": 0.518, "formation_energy_eV_per_atom": -1.23, "structure_is_from": "the Materials Project"}, {"formula": "LaPt2Si", "space_group": "Cmcm", "share_of_atoms": 0.296, "formation_energy_eV_per_atom": -1.232, "structure_is_from": "OQMD"}, {"formula": "LaPt3Si", "space_group": "P4mm", "share_of_atoms": 0.185, "formation_energy_eV_per_atom": -1.175, "structure_is_from": "the Materials Project"}], "energy_above_that_mixture_meV_per_atom": 16}, "notes_on_the_results": {"notes": ["The relaxed crystal is itself among the listed phases, one built by analogy with a form of Ce₃Pt₅Si.", "No lower state came from starting with parallel or opposed spins."]}, "run_times": {"relaxation_and_ground_state": ["The learned potential PET-MAD, first guess at the structure, which DFT may not use (18 atoms): 12 s on 4 vCPUs (AMD EPYC).", "Our DFT code, r²SCAN single point, 2 runs (18 atoms): 21 s (96 k-points, light settings) and 31 s (3×3×3 k-mesh, spin-polarised) on 4 vCPUs (Intel Xeon).", "Our DFT code, r²SCAN single point, 9 runs: from 12 s to 49 s (both of those: 18 atoms, 96 k-points, spin-polarised, light settings) on 16 vCPUs (Intel Xeon), summing to 4.0 min.", "Our DFT code, r²SCAN relaxation, 2 runs (18 atoms): 23 s (5×5×5 k-mesh, 6 steps) and 25 s (245 k-points, 4 steps) on 16 vCPUs (Intel Xeon).", "Our DFT code, r²SCAN single point with band energies (18 atoms, 135 k-points, bands at 102 k-points): 40 s on 16 vCPUs (Intel Xeon).", "Our DFT code, r²SCAN single point with density of states (18 atoms, 4×4×4 k-mesh, 8×8×8 k-mesh for the density of states): 38 s on 16 vCPUs (Intel Xeon).", "Our DFT code, r²SCAN+SOC single point with density of states (18 atoms, 4×4×4 k-mesh, 8×8×8 k-mesh for the density of states): 2.2 min on 16 vCPUs (Intel Xeon).", "Together these used 2.3 vCPU-hours."]}}